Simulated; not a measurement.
{"title": "Selective deposition: the packing of a layer of Hacac [acetylacetone (enol)] on bare Co(0001)", "series": [{"series": "Selective deposition: a layer of Hacac [acetylacetone (enol)] on each surface", "what_changes": "the surface"}, {"series": "Selective deposition: a layer of each inhibitor on bare Co(0001)", "what_changes": "the inhibitor"}], "layer": "a layer of C₅H₇O₂ from Hacac, held by C–Co and O–Co bonds", "equation": "Hacac → C₅H₇O₂* + ½ H₂", "notation": "A star marks what is bound to the surface.", "method": {"slab": "The slab was cut from the bulk crystal, with 4 atomic layers. The lowest 2 are held at the bulk's places. Its pattern was then repeated in a wider cell. For this record DFT relaxed all but the 56 held atoms of the slab's 112 (Co₁₁₂), in a periodic cell of 13.03 by 13.03 Å at 120° (1.47 nm²) that is 25 Å high.", "dft": "Plane-wave PAW DFT, with a cutoff of 540 eV (around which the plane waves fade out), a 2×2 mesh of k-points shifted from Γ by 0.5 and 0.5 of a step, Gaussian smearing of 0.2 eV and a dipole correction. Each gas is one molecule in a box, at the same cutoff. Structures were converged on r²SCAN+rVV10's own forces, nearly always to 0.04 eV/Å, and to 0.1 unless a doubt says otherwise, by our optimiser, in which a learned potential only chooses the next point. Each energy is then a single point with a search for lower electronic states, magnetic ones included. That search keeps the slab's magnetic order.", "form": "Its form is the product of a first reaction on the clean face: scission of its O–H bond. Our rule on r²SCAN+rVV10's rates picked it as the likeliest to last, of the forms that were calculated. The hydrogen that it leaves on the face is taken to go as H₂, with no barrier calculated. The fragment may well go on to lose more, which this layer leaves out.", "search": "Molecules were added one at a time, from 501 starts in all, which the potential PET-MAD (PET-MAD-S 1.6, learned from r²SCAN without spin), with D3(BJ) added, relaxed and ranked. The molecules could change their sites, and evenly spaced starts were tried too. The best were also annealed from 450 K with a second learned potential. At each listed coverage DFT took a few steps from the best few of each search, and relaxed the lowest. A lower packing may exist."}, "known_errors": ["This method's transition states missed our check against measurements: r²SCAN+rVV10 put 18 of 19, mostly of small molecules on silicon and metals, lower against the gas than experiments do, and was off by 0.38 eV on average (76% of their mean size, or 3.7 decades in a rate at 250 °C), and rev-vdW-DF2 by 0.30 eV (59%). A second check judged r²SCAN+rVV10's mean errors by pass marks that we fixed beforehand. Its measurements are mostly of small molecules, and its desorptions mostly of weakly bound ones, near 200 K. The 55 free-energy barriers to desorption from metals were 22% off, mostly too high, which passes, but is no better than guessing one value for all (rev-vdW-DF2 was 30% off, mostly too low, and misses). Without Au and Ag r²SCAN+rVV10's error is 32%, which would miss. The 31 on bare oxides and graphite were 18% off, which passes (rev-vdW-DF2 was 29% off, and misses). The 20 prefactors of desorption were 1.5 decades off, mostly too high, which only just passes, but is no better than guessing one value for all. The 16 free-energy barriers to a first reaction on metals were 26% off, mostly too low, which misses (rev-vdW-DF2 was 26% off, mostly too low, and misses). The 14 free-energy barriers to a layer's decomposition on metals were 51% off, mostly too high, which misses, and is no better than guessing one value for all (rev-vdW-DF2 was 50% off, and misses). The worst was four times too high, in a perfect layer that left its fragments no free site, and 3 more layers gave no value. The 10 chances that a precursor reacts at a collision were 4.2 decades off, too high in 8, which misses, and is no better than guessing one value for all (rev-vdW-DF2 was 4.0 decades off, too high in 8, and misses). About half of those references are our estimates from the dose that saturates a face, whereas the calculation is for its best site. The 12 chances that H₂ or CH₄ reacts at a collision with a metal were 1.6 decades off, too high in 12, which passes (rev-vdW-DF2 was 1.0 decades off, too high in 10, and passes). The 43 full layers' densities were 27% off, which misses. On metals the outcome was right for 42 of 43 molecules that react on heating, and 18 of 27 that leave whole, which misses. Another 5 of its slowest cases hadn't ended. No rate was checked for a precursor of Mo, Ru or Hf, on a native oxide, or for any precursor on a layer.", "Of 30 random early layers that were searched again, twice as hard and from another seed, 28 (nine on conductors) were compared in r²SCAN+rVV10, as the other two had since been given another form. The full layer's count changed in 10 (36%), by one molecule in seven and by two in three, so its density is rough. At the same coverage the mean energy of adding moved by 0.05 eV on average (4% of its mean size), either way. The first molecule's moved by over 0.1 eV in five, and by 0.69 eV (32%) at most.", "Every molecule takes one form, that of the first on the clean face, and counts only if it lies about as close to the face as that. Later reactions, such as further bonds to the face or cross-links, are left out, as are the barriers to adding each molecule. The cell holds a whole number of molecules, so the density comes in steps of 0.68 per nm². A real layer has disorder and gaps that so small a cell can't show.", "Energies are electronic ones, extrapolated to no smearing, with no zero-point, thermal or entropy terms and no spin–orbit coupling. They hold for this slab and coverage, and the slab's size wasn't varied for this case.", "These are calculated steps on ideal slabs, and no forecast of whether or where a film grows, even where the methods agree. A rule that we built on such steps called 22 of 50 published cases of selective deposition rightly (44%), where always saying “no selectivity” gets 25."], "coverages": {"about": "An energy of adding is the equation's, for each molecule that was added since the row before, and is negative where that is favourable. Heights are those of each molecule's top atom above the clean face's four highest heavy atoms. The hidden share and the widest opening (a circle's diameter) are of the molecules' van der Waals spheres, seen from straight above. The spacing is the mean distance to the nearest molecule's foot. Charges are Bader's, for each molecule's largest fragment. All but the energies are r²SCAN+rVV10's.", "in_order": [{"molecules": 0, "per_nm2": 0.0, "dipole_e_Å": 0.04, "cell's_moment_muB": 200.0, "work_function_eV": 5.09}, {"molecules": 1, "per_nm2": 0.7, "energy_of_adding_eV": {"r²SCAN+rVV10": -1.78, "rev-vdW-DF2": -1.13, "optB88-vdW": -1.17, "RPBE": 0.7}, "bonds_to_the_face": {"C–Co": {"for_each_molecule": 4.0, "mean_Å": 2.17}, "O–Co": {"for_each_molecule": 4.0, "mean_Å": 2.03}}, "heights_Å": [4.0], "spacing_Å": 13.0, "hidden_share": 0.25, "widest_opening_Å": 8.0, "charge_e": -1.12, "dipole_e_Å": 0.71, "cell's_moment_muB": 200.3, "work_function_eV": 4.27}, {"molecules": 2, "per_nm2": 1.4, "bonds_to_the_face": {"C–Co": {"for_each_molecule": 4.0, "mean_Å": 2.17}, "O–Co": {"for_each_molecule": 4.0, "mean_Å": 2.03}}, "heights_Å": [4.0, 4.0], "spacing_Å": 6.5, "hidden_share": 0.5, "widest_opening_Å": 5.0, "charge_e": -1.18, "dipole_e_Å": 1.16, "cell's_moment_muB": 200.4, "work_function_eV": 3.72}, {"molecules": 3, "per_nm2": 2.0, "bonds_to_the_face": {"C–Co": {"for_each_molecule": 4.0, "mean_Å": 2.15}, "O–Co": {"for_each_molecule": 4.0, "mean_Å": 2.03}}, "heights_Å": [4.0, 4.0, 4.0], "spacing_Å": 6.1, "hidden_share": 0.76, "widest_opening_Å": 2.5, "charge_e": -1.21, "dipole_e_Å": 1.33, "cell's_moment_muB": 200.1, "work_function_eV": 3.52}, {"molecules": 4, "per_nm2": 2.7, "is": "the full layer", "bonds_to_the_face": {"C–Co": {"for_each_molecule": 3.0, "mean_Å": 2.1}, "O–Co": {"for_each_molecule": 4.5, "mean_Å": 2.06}}, "heights_Å": [4.0, 4.0, 4.1, 4.1], "spacing_Å": 5.2, "hidden_share": 0.92, "widest_opening_Å": 1.2, "charge_e": -1.23, "dipole_e_Å": 1.63, "cell's_moment_muB": 200.4, "work_function_eV": 3.16}, {"molecules": 5, "per_nm2": 3.4, "is": "one more than the full layer", "bonds_to_the_face": {"C–Co": {"for_each_molecule": 2.4, "mean_Å": 2.13}, "O–Co": {"for_each_molecule": 4.2, "mean_Å": 2.07}}, "heights_Å": [4.1, 4.2, 4.3, 4.7, 5.0], "spacing_Å": 4.6, "hidden_share": 0.98, "widest_opening_Å": 0.7, "charge_e": -1.1, "dipole_e_Å": 1.89, "cell's_moment_muB": 200.8, "work_function_eV": 2.83}]}, "full_layer": {"criterion": "By our own criterion the layer is full once further molecules would each gain over 0.9 eV less than the first, on average. That is, roughly and within bounds of our own, how much more weakly a molecule could bind and still be taken up and stay at 200 °C.", "molecules": 4, "per_nm2": 2.7, "count_by_each_method_among_the_listed_coverages": {"r²SCAN+rVV10": 4, "rev-vdW-DF2": 4, "optB88-vdW": 4, "RPBE": 3}}, "values": [{"quantity": "the energy of adding the first molecule", "eV": {"r²SCAN+rVV10": -1.78, "rev-vdW-DF2": -1.13, "optB88-vdW": -1.17, "RPBE": 0.7}}, {"quantity": "the mean energy of adding a molecule, up to the full layer", "eV": {"r²SCAN+rVV10": -1.44, "rev-vdW-DF2": -0.97, "optB88-vdW": -1.05, "RPBE": 1.14}}], "notes": ["On a 3×3 mesh of k-points, r²SCAN+rVV10 moves the first molecule's energy by +0.00 eV (0%).", "On a 3×3 mesh of k-points, r²SCAN+rVV10 moves the full layer's mean energy by -0.01 eV (1%)."], "structure": {"about": "The full layer as r²SCAN+rVV10 relaxed it, in Å, without the hydrogens on carbon. The vacuum lies along +z.", "cell_in_the_plane": [[13.03, 0.0], [-6.52, 11.29]], "molecules": ["C 6.72 6.91 15.18; C 6.36 7.88 14.11; O 5.12 7.80 13.60; C 7.05 9.15 14.07; C 6.43 10.44 14.00; C 6.95 11.55 14.87; O 5.12 10.53 13.67", "C 9.98 1.27 15.18; C 9.62 2.24 14.11; O 8.38 2.16 13.60; C 10.31 3.51 14.07; C 9.69 4.79 14.00; C 10.21 5.90 14.87; O 8.38 4.88 13.67", "C 1.50 4.62 14.90; C 1.29 5.79 13.98; O 0.00 6.04 13.67; C 2.23 6.89 14.02; C 1.87 8.28 14.07; C 2.44 9.16 15.14; O 0.69 8.67 13.57", "C 4.76 -1.03 14.90; C 4.55 0.14 13.98; O 3.26 0.40 13.67; C 5.49 1.24 14.02; C 5.13 2.64 14.07; C 5.70 3.52 15.14; O 3.95 3.03 13.57"], "atoms_of_the_face_that_they_are_bonded_to": "Co 10.34 4.35 12.07; Co -0.47 5.09 12.00; Co -0.13 7.50 12.14; Co 7.08 9.99 12.07; Co 1.96 5.86 12.07; Co 2.35 8.30 12.09; Co -3.73 10.74 12.00; Co 3.13 1.86 12.14; Co 3.74 4.30 12.00; Co 4.23 6.69 12.01; Co 4.60 9.19 12.16; Co 5.22 0.21 12.07; Co 5.61 2.66 12.09; Co 6.58 7.55 12.08; Co 0.48 9.95 12.00; Co 7.49 1.04 12.01; Co 7.86 3.55 12.16; Co 8.35 5.95 12.01; Co 9.84 1.90 12.08; Co 11.61 0.30 12.01"}, "run_times": ["search for a layer's packing with the learned potential PET-MAD and D3(BJ), 5 runs (126 to 182 atoms): 287 to 732 s each on 32 vCPUs (AMD EPYC, Intel Xeon).", "r²SCAN+rVV10 relaxation, with the learned potential PET-OMat choosing the steps, 2 runs (112 atoms): 414 to 1,363 s each on 32 vCPUs (AMD EPYC, Intel Xeon).", "r²SCAN+rVV10 single point, with a search for lower electronic states, 8 runs (112 to 182 atoms): 383 to 874 s each on 32 vCPUs (AMD EPYC, Intel Xeon).", "anneals by molecular dynamics, and relaxations with a learned potential, and not DFT, 5 runs (126 to 182 atoms): 139 to 169 s each on one shared H100.", "r²SCAN+rVV10 start of a relaxation, with the learned potential PET-MAD choosing the steps, 25 runs (126 to 182 atoms): 677 to 2,345 s each on 32 vCPUs (AMD EPYC, Intel Xeon).", "r²SCAN+rVV10 relaxation of a molecule in the DFT code, with the learned potential PET-MAD choosing the steps, 2 runs (2 to 15 atoms): 11 to 35 s each on 8 vCPUs (AMD EPYC).", "r²SCAN+rVV10 single point of a molecule in the DFT code, with a search for lower electronic states, 2 runs (2 to 15 atoms): 20 to 32 s each on 8 vCPUs (AMD EPYC).", "search for a layer's weakest molecule with the learned potential PET-MAD and D3(BJ) (168 atoms): 144 s on 16 vCPUs (Intel Xeon).", "r²SCAN+rVV10 relaxation, with the learned potential PET-MAD choosing the steps (154 atoms): 1,943 s on 32 vCPUs (Intel Xeon).", "rev-vdW-DF2 single point, with a search for lower electronic states, 7 runs (112 to 182 atoms): 227 to 2,083 s each on 32 vCPUs (AMD EPYC, Intel Xeon).", "optB88-vdW single point, with a search for lower electronic states, 7 runs (112 to 182 atoms): 297 to 935 s each on 32 vCPUs (AMD EPYC, Intel Xeon).", "RPBE single point, with a search for lower electronic states, 7 runs (112 to 182 atoms): 217 to 755 s each on 32 vCPUs (AMD EPYC, Intel Xeon).", "rev-vdW-DF2 single point of a molecule in the DFT code, with a search for lower electronic states, 2 runs (2 to 15 atoms): 18 to 20 s each on 8 vCPUs (AMD EPYC).", "optB88-vdW single point of a molecule in the DFT code, with a search for lower electronic states, 2 runs (2 to 15 atoms): 16 to 18 s each on 8 vCPUs (AMD EPYC).", "RPBE single point of a molecule in the DFT code, with a search for lower electronic states, 2 runs (2 to 15 atoms): 9 to 12 s each on 8 vCPUs (AMD EPYC).", "r²SCAN+rVV10 single point, with a search for lower electronic states, 3 runs (112 to 168 atoms): 962 to 3,120 s each on 60 vCPUs (Intel Xeon)."]}